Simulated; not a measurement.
{"formula": "CoNi4Ir", "space_group": "P-1", "property": "magnetic ground state among collinear orders", "method": {"name": "r²SCAN", "program": "dft", "known_error": "On metals of V to Ni other than oxides and halides in our tests, it told rightly whether a magnet has a net moment or is an antiferromagnet in 82 of 96, made strong magnets' net moments 14% too large on average, and gave moments to 13 of 22 that have no magnetic order. Its competing phases and elements may have used any of our builds. Put on one zero, their energies agreed within 0.13 meV per atom in nine of ten, but about one magnetic run in fifty ended in another state."}, "notes": ["The moments are spins alone, and a site's is that within a sphere whose radius is about 0.4 of its atom's shortest bond.", "A label such as Ni1 counts that element's sites, in the structure's order.", "The values with spin–orbit coupling rest on a further run, with no atom moved and the spins started along c. All the others leave it out.", "Moments that are too large can reverse the polarisation's sign, as they do in iron.", "r²SCAN puts the magnetic metals Cr, Fe and Co too low in energy beside many of their compounds, so one that has been made can seem unstable, most of all where that element is among its competing phases.", "In our tests r²SCAN made most magnetic metals' net moments too large, a few by over half. A weak moment can be several times too large, and even a large one may not be real.", "The magnetic orders were compared without spin–orbit coupling, which is strong on Ir, and can change which is lowest."], "caution": "Some of these results are doubtful; see the notes after them.", "structure": {"cell": {"a": 5.027, "b": 5.06, "c": 6.324, "alpha": 78.68, "beta": 78.64, "gamma": 60.3}, "sites": [["Co", "2i", 0.1356, 0.1414, 0.1721], ["Ni", "2i", 0.1388, 0.6328, 0.1663], ["Ni", "2i", 0.2461, 0.2524, 0.5002], ["Ni", "2i", 0.2481, 0.7522, 0.4958], ["Ni", "2i", 0.3544, 0.3683, 0.8327], ["Ir", "2i", 0.3598, 0.8657, 0.8304]], "relaxed_in": "r²SCAN", "starting_structure": "a calculated one from the Alexandria database"}, "values": {"magnetic_order": "ferromagnetic", "kind_of_order_is_decided_in_this_method": true, "net_moment_μB_per_formula_unit": 5.88, "magnetisation_T": 1.01, "site_moments_μB": {"Co": 2.1, "Ni1": 0.83, "Ni2": 0.84, "Ni3": 0.87, "Ni4": 0.84, "Ir": 0.8}, "spin_polarisation_at_fermi_level_percent": -67, "with_spin_orbit": {"sizes_of_spin_moments_μB": {"Co": 2.11, "Ni": 0.86, "Ir": 0.8}, "net_spin_moment_μB_per_formula_unit": 5.98}, "without_it_on_the_same_k_points": {"sizes_of_spin_moments_μB": {"Co": 2.12, "Ni": 0.88, "Ir": 0.84}, "net_spin_moment_μB_per_formula_unit": 6.08}, "list_of_orders": [{"order": "parallel spins", "energy_meV_per_magnetic_atom": 0}, {"order": "spins opposed in none of the Ni1–Ni4 pairs at 2.48 Å, none of the Co–Ni4 pairs at 2.48 Å, all of the Co–Ni3 pairs at 2.50 Å and none of the Ni1–Ni3 pairs at 2.51 Å (0.4 to 0.8 μB on only 3/4 of the Ni and 0.6 μB on Ir)", "energy_meV_per_magnetic_atom": 64}, {"order": "spins opposed in none of the Ni1–Ni4 pairs at 2.48 Å, none of the Co–Ni4 pairs at 2.48 Å, none of the Co–Ni3 pairs at 2.50 Å, none of the Ni1–Ni3 pairs at 2.51 Å and half of the Ir–Ni2 pairs at 2.51 Å (0.4 to 0.8 μB on Ni and 0.3 μB on Ir)", "energy_meV_per_magnetic_atom": 77}]}, "ground_state": {"method": "r²SCAN", "program": "dft", "energy_above_hull_meV_per_atom": 17}, "notes_on_the_results": {"notes": ["By their coarse meshes of k-points, the list's energies can be several meV off.", "The polarisation is averaged over about 0.1 eV, and is negative since it favours the minority spin.", "This is the lowest state found from 48 collinear starts. The list's distances and energies, per Co or Ni atom, are from rougher runs with fewer k-points, on the structure relaxed from parallel spins. With the two compared states relaxed and with the full k-points, the best other state lies 63 meV per Co or Ni atom higher. The list leaves out further states, from +82 up."]}}